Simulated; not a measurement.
{"formula": "Hf3Zr4TaN8", "space_group": "R-3m", "property": "Bader charges", "method": {"name": "r²SCAN, with Bader's analysis of the density", "program": "our DFT code", "known_error": "In our tests on over 100 crystals, our DFT code's and VASP's mean charges of an element differed by 0.01 e in the median, and by about 0.3 e at most, in perchlorates, where our DFT code's match a calculation with all the electrons."}, "notes": ["A Bader charge is not an oxidation state: in a salt it's usually smaller, and in an alloy it also counts how the atoms share the space.", "Our own script averages the atoms' charges, and gives any maximum of the density on a bond between two like atoms of a non-metal or metalloid to those atoms.", "Electrons between the atoms, as in an electride, count as an atom's unless the density has a maximum there.", "The values leave out spin–orbit coupling."], "structure": {"cell": {"a": 6.409, "c": 15.767}, "sites": [["Hf", "9d", 0.5, 0, 0.5], ["Zr", "3a", 0, 0, 0], ["Zr", "9e", 0.5, 0, 0], ["Ta", "3b", 0, 0, 0.5], ["N", "6c", 0, 0, 0.2463], ["N", "18h", 0.1659, 0.8341, 0.5794]], "relaxed_in": "r²SCAN", "starting_structure": "a calculated one from the Alexandria database"}, "values": {"mean_charges_e": {"Hf": 2.12, "Zr": 1.89, "Ta": 1.99, "N": -1.99}, "mean_basin_volumes_Å3": {"Hf": 10.8, "Zr": 11.7, "Ta": 11.6, "N": 12.1}}, "ground_state": {"method": "r²SCAN", "program": "our DFT code", "energy_above_hull_meV_per_atom": 84, "magnetic_order": "none"}, "run_times": {"this_property": ["Our DFT code, r²SCAN single point with Bader charges (16 atoms, 11×11×11 k-mesh): 18 s on 16 vCPUs (AMD EPYC)."]}}